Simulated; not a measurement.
{"formula": "La2FeIr4P3", "space_group": "P-4m2", "property": "relaxed structure and formation energy", "method": {"name": "r²SCAN", "program": "our DFT code", "known_error": "On magnetic metals in our tests, it missed measured formation enthalpies by 0.08 eV per atom and volumes by 2% on average. Its competing phases and elements may have used any of our builds. Put on one zero, their energies agreed within 0.13 meV per atom in nine of ten, but about one magnetic run in fifty ended in another state."}, "notes": ["A learned potential took the relaxation's first steps, and DFT finished it. No distortion of lower symmetry was looked for, except any that an order of spins or orbitals brings, so the crystal may be unstable against one.", "The values with spin–orbit coupling rest on a further run, with no atom moved and the spins started along c. All the others leave it out. In our tests on six compounds, our DFT code and VASP differed by 0.01 eV per atom on average in the coupling's effect on the formation energy.", "The hull is built from a list of measured and predicted phases of these elements, in the same method. Most of those were relaxed by a learned potential and then loosely by DFT, which in a few left the potential's cell as it was.", "In our tests the cohesive energies of 22 transition metals missed by 0.4 eV per atom on average, and a compound carries its elements' errors in proportion.", "The states at the Fermi level are averaged over about 0.1 eV.", "A label such as Ir1 counts that element's sites, in the structure's order.", "Our list of phases has no other structure of this formula, so none was compared.", "r²SCAN puts the magnetic metals Cr, Fe and Co too low in energy beside many of their compounds, so one that has been made can seem unstable, most of all where that element is among its competing phases. In our tests, the formation energies of CoSb, Co₂P, Zr₂Co, HfCo₂, FeGe, FeSi and Cr₃Si lay about 0.1 to 0.2 eV per atom above measured ones, but those of Pt's alloys with Cr or Fe (CrPt₃, FePt, FePt₃ and Fe₃Pt) lay about as far below.", "r²SCAN can give a metal moments that are too large, or that the real one lacks, and can choose the wrong order."], "values": {"formation_energy_eV_per_atom": -0.986, "energy_above_hull_meV_per_atom": 49, "cohesive_energy_eV_per_atom": 6.1, "band_gap_eV": 0.0, "states_at_fermi_level_per_eV_per_atom": 0.31, "unenhanced_sommerfeld_coefficient_mJ_per_K2_per_mol_of_atoms": 0.73, "density_g_per_cm3": 11.65, "volume_Å3_per_atom": 17.03, "magnetic_order": "antiferromagnetic", "kind_of_order_is_decided_in_this_method": true, "net_moment_μB_per_formula_unit": 0.0, "formation_energy_with_spin_orbit_eV_per_atom": -0.972, "band_gap_with_spin_orbit_eV": 0.0, "states_at_fermi_level_with_spin_orbit_per_eV_per_atom": 0.33, "dimensions_of_bonding": 3, "is_polar": false, "nearest_neighbours_Å": {"Ir–P": 2.36, "Fe–Ir": 2.42, "La–P": 3.15}, "neighbours": {"La": "6 P (4 at 3.15 and 2 at 3.20 Å), 8 Ir (4 at 3.16 and 4 at 3.27 Å) and 2 Fe at 3.20 Å [LaP₆ trigonal prism; 1 more P at 3.88 Å]", "Fe": "4 Ir at 2.42 Å, 4 P at 2.93 Å and 4 La at 3.20 Å", "Ir1 and Ir2": "4 P at 2.47 Å, 4 Ir at 2.93 Å and 4 La at 3.27 Å [IrP₄ tetrahedron, angles 107 to 114°]", "Ir3": "3 P (1 at 2.36 and 2 at 2.42 Å), 2 Fe at 2.42 Å and 4 La at 3.16 Å", "P1": "4 Ir at 2.42 Å, 4 Fe at 2.93 Å and 4 La at 3.20 Å [distorted PIr₄Fe₄La₄ cuboctahedron]", "P2": "5 Ir (1 at 2.36 and 4 at 2.47 Å) and 4 La at 3.15 Å"}, "lowest_mixture_of_other_formulas": [{"formula": "La4Ir8P7", "space_group": "P2_1/m", "share_of_atoms": 0.633, "formation_energy_eV_per_atom": -1.154, "structure_is_by_analogy": true}, {"formula": "Fe3Ir", "space_group": "P4/mmm", "share_of_atoms": 0.133, "formation_energy_eV_per_atom": -0.164, "structure_is_by_analogy": true}, {"formula": "LaIr2P", "space_group": "P6_222", "share_of_atoms": 0.133, "formation_energy_eV_per_atom": -1.095, "structure_is_from": "our own calculations"}, {"formula": "LaIrP", "space_group": "P2_13", "share_of_atoms": 0.1, "formation_energy_eV_per_atom": -1.361, "structure_is_from": "Alexandria"}], "energy_above_that_mixture_meV_per_atom": 49}, "structure": {"cell": {"a": 4.138, "c": 9.948}, "sites": [["La", "2g", 0, 0.5, 0.246], ["Fe", "1a", 0, 0, 0], ["Ir", "1c", 0.5, 0.5, 0.5], ["Ir", "1d", 0, 0, 0.5], ["Ir", "2g", 0, 0.5, 0.8736], ["P", "1b", 0.5, 0.5, 0], ["P", "2g", 0, 0.5, 0.6362]], "relaxed_in": "r²SCAN", "before_relaxation": {"source": "a calculated one from the Alexandria database", "space_group": "P-4m2", "cell": {"a": 4.151, "c": 9.992}, "sites": [["La", "2g", 0, 0.5, 0.2438], ["Fe", "1a", 0, 0, 0], ["Ir", "1c", 0.5, 0.5, 0.5], ["Ir", "1d", 0, 0, 0.5], ["Ir", "2g", 0, 0.5, 0.8722], ["P", "1b", 0.5, 0.5, 0], ["P", "2g", 0, 0.5, 0.6364]]}}, "notes_on_the_results": {"notes": ["Through its 6 P, La shares faces with 2 La, edges with 2 La, 2 Fe and 9 Ir, and corners with 8 La (La–P–La 126 to 136°), 4 Fe and 10 Ir. Through its 4 P, Fe shares edges with 4 La, 4 Fe and 4 Ir, and corners with 8 La, 4 Fe (Fe–P–Fe 180°) and 8 Ir. Through their 4 P, Ir1 and Ir2 each share edges with 4 La and 4 Ir, and corners with 8 La and 8 Ir (Ir–P–Ir 114 to 123°). Through its 3 P, Ir3 shares edges with 5 La and 2 Fe, and corners with 2 La, 4 Fe and 10 Ir (Ir–P–Ir 106 to 123°).", "The formation energy is relative to double hcp La, ferromagnetic bcc Fe, fcc Ir and black P (measured enthalpies usually start from red P or else from white P, which lies higher)."]}, "run_times": {"relaxation_and_ground_state": ["The learned potential PET-OMat, first guess at the structure, which DFT may not use (10 atoms): 9 s on 4 vCPUs (Intel Xeon).", "Our DFT code, r²SCAN single point, 9 runs: from 12 s (10 atoms, 196 k-points, light settings) to 45 s (20 atoms, 98 k-points, spin-polarised, light settings) on 4 vCPUs (AMD EPYC), summing to 3.8 min.", "Our DFT code, r²SCAN single point, 9 runs (spin-polarised): from 18 s (20 atoms, 108 k-points, light settings) to 68 s (40 atoms, 54 k-points, light settings) on 16 vCPUs (AMD EPYC), summing to 5.2 min.", "Our DFT code, r²SCAN relaxation, 4 runs (spin-polarised, 6 steps): from 25 s (10 atoms, 256 k-points) to 54 s (20 atoms, 135 k-points) on 16 vCPUs, summing to 3.0 min.", "Our DFT code, r²SCAN single point with band energies (20 atoms, 288 k-points, bands at 147 k-points, spin-polarised): 2.0 min on 16 vCPUs (AMD EPYC).", "Our DFT code, r²SCAN single point with density of states (20 atoms, 72 k-points, 576-point k-mesh for the density of states, spin-polarised): 61 s on 16 vCPUs (AMD EPYC).", "Our DFT code, r²SCAN+SOC single point with density of states (20 atoms, 72 k-points, 576-point k-mesh for the density of states): 2.5 min on 16 vCPUs (AMD EPYC).", "Together these used 3.9 vCPU-hours."]}}